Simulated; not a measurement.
{"formula": "La6RhPt5", "space_group": "C2/m", "property": "Bader charges", "method": {"name": "r²SCAN, with Bader's analysis of the density", "program": "our DFT code", "known_error": "In our tests on over 100 crystals, our DFT code's and VASP's mean charges of an element differed by 0.01 e in the median, and by about 0.3 e at most, in perchlorates, where our DFT code's match a calculation with all the electrons."}, "notes": ["A Bader charge is not an oxidation state: in a salt it's usually smaller, and in an alloy it also counts how the atoms share the space.", "Our own script averages the atoms' charges, and gives any maximum of the density on a bond between two like atoms of a non-metal or metalloid to those atoms.", "Electrons between the atoms, as in an electride, count as an atom's unless the density has a maximum there.", "The values leave out spin–orbit coupling."], "values": {"mean_charges_e": {"La": 1.52, "Rh": -1.54, "Pt": -1.52}, "mean_basin_volumes_Å3": {"La": 21.8, "Rh": 29.9, "Pt": 32.0}}, "structure": {"cell": {"a": 7.33, "b": 12.673, "c": 7.326, "beta": 109.52}, "sites": [["La", "4i", 0.2437, 0, 0.7511], ["La", "8j", 0.2449, 0.1632, 0.2456], ["Rh", "2a", 0, 0, 0], ["Pt", "2d", 0, 0.5, 0.5], ["Pt", "4g", 0, 0.3338, 0], ["Pt", "4h", 0, 0.1698, 0.5]], "relaxed_in": "r²SCAN", "starting_structure": "a calculated one from the Alexandria database"}, "ground_state": {"method": "r²SCAN", "program": "our DFT code", "energy_above_hull_meV_per_atom": 46, "magnetic_order": "none"}, "run_times": {"this_property": ["Our DFT code, r²SCAN single point with Bader charges (12 atoms, 288 k-points): 26 s on 16 vCPUs (AMD EPYC)."]}}